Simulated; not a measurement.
{"formula": "Te2O3F2", "space_group": "P-1", "property": "lattice thermal conductivity", "of": {"temperature_K": 300}, "method": {"name": "the phonons' Boltzmann equation with three-phonon, four-phonon and isotope scattering, and wave-like tunnelling between branches, on forces from r²SCAN+rVV10", "program": "The DFT code, phono3py 4.13 and FourPhonon 1.3, with our own scripts for the force constants", "known_error": "In our test of r²SCAN+rVV10 near 300 K on 14 crystals of layers or chains, and none of molecules, it was typically a factor of 1.4 from the measured value, and mostly too high."}, "notes": ["The crystal is taken as perfectly ordered, and any mixing of its elements on one kind of site, as in a solid solution, would usually lower the conductivity, and greatly if their masses differ widely.", "The conductivity is a mean over directions, for the perfect lattice as it is at 0 K, whether or not that survives to this temperature.", "The force constants were fitted to the forces in 142 randomly displaced supercells, with Born charges found by perturbation theory with r²SCAN.", "Across weak bonds the value is the least sure: in three layered crystals, other random supercells moved it by 11 to 24%, and the ratio of the best direction to the worst by up to 37%.", "The strongest bonds set the cubic forces' share, which says little of a loosely held atom.", "The carriers' medians are weighted by the heat that each mode carries, and that of the free path needn't be the product of the other two. These medians follow whichever modes still carry the heat, so more scattering can raise them.", "Branches are counted from the lowest at each wavevector.", "The phonons' mesh has 567 wavevectors, and a listed mode's share of the heat is that of all its equivalent wavevectors together. The modes nearest Γ also stand for the longer waves that the mesh misses, so their shares, and those of the lowest frequencies, depend on the mesh.", "Tunnelling between branches is in the conductivity, and is left out of the shares of the heat and of the medians.", "The grains' walls are taken to scatter every phonon. The values by axis within one grain have the bulk crystal's tunnelling.", "An element's sites are numbered in the order in which the structure lists them.", "Wavevectors q are in the reciprocal axes of the conventional cell.", "The values leave out spin–orbit coupling.", "The remaining notes are on the crystal's structure and ground state.", "The gap in r²SCAN+rVV10 is typically 20 to 30% too narrow, by our tests."], "structure": {"cell": {"a": 5.073, "b": 6.225, "c": 6.821, "alpha": 98.32, "beta": 110.6, "gamma": 92.58}, "sites": [["Te", "2i", 0.1189, 0.4026, 0.2151], ["Te", "2i", 0.364, 0.0279, 0.7552], ["O", "2i", 0.0104, 0.8726, 0.7044], ["O", "2i", 0.14, 0.6838, 0.0665], ["O", "2i", 0.3874, 0.1504, 0.0699], ["F", "2i", 0.1762, 0.4606, 0.708], ["F", "2i", 0.3897, 0.8019, 0.5224]], "relaxed_in": "r²SCAN+rVV10", "starting_structure": "a calculated one from the Materials Project"}, "values": {"conductivity_W_per_m_K": 2.8, "conductivity_by_axis_W_per_m_K": {"a": 2.8, "b": 3.3, "c": 2.8}, "principal_conductivities_W_per_m_K": [1.8, 2.9, 3.6], "isotopically_pure_conductivity_W_per_m_K": 2.8, "conductivity_in_100_nm_grains_W_per_m_K": 2.2, "conductivity_by_axis_within_one_100_nm_grain_W_per_m_K": {"a": 2.2, "b": 2.7, "c": 2.2}, "frequency_below_which_heat_is_carried_in_100_nm_grains_cm-1": {"50%": 51, "90%": 297}, "percent_of_heat_by_the_lowest_three_branches_in_100_nm_grains": 68, "lattice_thermal_diffusivity_mm2_per_s": 1.2, "isochoric_heat_capacity_MJ_per_m3_K": 2.35, "heat_carriers": {"median_free_path_nm": 19, "median_speed_km_per_s": 2.1, "median_lifetime_ps": 8.8, "percent_of_heat_capacity_that_carries_half_the_heat": 1.5}, "frequency_below_which_heat_is_carried_cm-1": {"50%": 45, "90%": 214}, "percent_of_heat_by_frequency_cm-1": {"0 to 50": 57, "50 to 100": 25, "100 to 150": 5, "150 to 200": 3, "200 to 250": 2, "250 to 300": 1, "300 to 350": 1, "350 to 400": 1, "400 to 450": 1, "over 450": 4}, "percent_of_heat_by_branch": {"1": 25, "2": 26, "3": 23, "4": 3, "5": 2, "6": 1, "7 to 42": 19}, "modes_that_carry_the_most_heat": [{"branch": 3, "at": "q = (0, 1/9, 0)", "equivalent_wavevectors": 2, "frequency_cm-1": 21, "speed_km_per_s": 3.5, "lifetime_ps": 37, "percent_of_heat": 1.9}, {"branch": 2, "at": "q = (0, 1/9, 0)", "equivalent_wavevectors": 2, "frequency_cm-1": 15, "speed_km_per_s": 2.8, "lifetime_ps": 50, "percent_of_heat": 1.6}, {"branch": 3, "at": "q = (0, 0, 1/7)", "equivalent_wavevectors": 2, "frequency_cm-1": 27, "speed_km_per_s": 3.6, "lifetime_ps": 22, "percent_of_heat": 1.5}, {"branch": 3, "at": "q = (1/9, 0, −1/7)", "equivalent_wavevectors": 2, "frequency_cm-1": 32, "speed_km_per_s": 3.6, "lifetime_ps": 20, "percent_of_heat": 1.5}, {"branch": 3, "at": "q = (1/9, 0, 0)", "equivalent_wavevectors": 2, "frequency_cm-1": 23, "speed_km_per_s": 3.0, "lifetime_ps": 28, "percent_of_heat": 1.4}, {"branch": 2, "at": "q = (0, 0, 1/7)", "equivalent_wavevectors": 2, "frequency_cm-1": 16, "speed_km_per_s": 2.5, "lifetime_ps": 38, "percent_of_heat": 1.3}, {"branch": 3, "at": "q = (0, 1/9, −1/7)", "equivalent_wavevectors": 2, "frequency_cm-1": 29, "speed_km_per_s": 3.4, "lifetime_ps": 20, "percent_of_heat": 1.2}, {"branch": 2, "at": "q = (1/9, 0, 0)", "equivalent_wavevectors": 2, "frequency_cm-1": 17, "speed_km_per_s": 2.4, "lifetime_ps": 31, "percent_of_heat": 1.1}], "heat_capacity_weighted_anharmonic_linewidth_percent_of_frequency": 2.2, "cubic_forces_at_classical_thermal_displacements_percent_of_harmonic": 14, "four_phonon_percent_of_heat_carrying_phonons_scattering": 6, "tunnelling_percent_of_conductivity": 9}, "ground_state": {"method": "r²SCAN+rVV10", "program": "dft", "energy_above_hull_meV_per_atom": 0, "magnetic_order": "none"}, "notes_on_the_results": {"notes": ["The direction of the lowest principal value lies 32° from the normal to a and b.", "The conductivity would be 6% higher without four-phonon scattering, and 1% higher in the relaxation-time approximation.", "Our own correction for the longest sound waves, which phono3py's mesh samples poorly, gives 10% of the conductivity.", "Tunnelling isn't calculated again for the mean values without four-phonon scattering, with one isotope of each element and in grains, but is held at 0.24 W/(m K).", "By the fitted force constants, the lowest optical mode at Γ is 78 cm⁻¹, with 90% of its kinetic energy on Te (52% on Te1 and 38% on Te2); and the lowest mode of the waves that double the cell, at q = (0, 0, 1/2), is 34 cm⁻¹, with 77% of its kinetic energy on Te (39% on Te2 and 38% on Te1) and 16% on O. Under 40 cm⁻¹ the fit can be off by tens of cm⁻¹, and can hide a weak instability.", "A separate calculation of its harmonic spectrum, by frozen waves, found no imaginary mode at its own wavevectors."]}, "run_times": {"this_property": ["Drawing of randomly displaced supercells: 2 s on 4 vCPUs (Intel Xeon).", "r²SCAN+rVV10 single point, 124 runs: from 6 s (56 atoms, 4 k-points) to 25 s (56 atoms, 2×2×2 k-mesh) on 16 vCPUs (AMD EPYC), summing to 22 min.", "r²SCAN+rVV10 single point, 22 runs: from 12 s (42 atoms, 4 k-points) to 18 s (42 atoms, 6 k-points) on 4 vCPUs (AMD EPYC), summing to 5.7 min.", "r²SCAN DFPT permittivity and Born charges with their ground state (14 atoms, 48 k-points, further k-points of its own for the field's response): 13 s on 16 vCPUs (AMD EPYC).", "phono3py and FourPhonon, phonon Boltzmann transport with three-phonon scattering and randomly sampled four-phonon processes, after a fit of force constants to given forces (14 atoms, 567 three-phonon q-points): 12 min on 16 vCPUs (AMD EPYC).", "Together these used 9.5 vCPU-hours."]}}